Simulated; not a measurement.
{"formula": "Cs2TlTcCl6", "space_group": "Fm-3m", "property": "band gap", "method": {"name": "HSE06, without phonons or spin–orbit coupling", "program": "dft", "known_error": "In our one test on a magnet of a 4d or 5d metal HSE06's gap was about 2 eV wider than the measured one, and in 44 magnetic insulators of 3d metals it missed by 0.7 eV on average."}, "notes": ["Whether the gap is direct is judged in the zone of the magnetic cell, which is twice as large as the crystal's primitive cell and folds its bands.", "Spin–orbit coupling, which is left out, may change this gap.", "The remaining notes are on the crystal's structure and ground state.", "r²SCAN+rVV10 can choose the wrong magnetic order, or give one to a crystal that really has none."], "caution": "The crystal's structure or ground state is in some doubt; see the notes after the results.", "values": {"band_gap_eV": 2.03, "gap_type": "direct", "least_direct_gap_eV": 2.03, "band_gap_with_spin_orbit_eV": null}, "structure": {"cell": {"a": 10.729}, "sites": [["Cs", "8c", 0.25, 0.25, 0.25], ["Tl", "4a", 0, 0, 0], ["Tc", "4b", 0.5, 0.5, 0.5], ["Cl", "24e", 0.2764, 0, 0]], "relaxed_in": "r²SCAN+rVV10", "starting_structure": "a calculated one from the Alexandria database"}, "ground_state": {"method": "r²SCAN+rVV10", "program": "dft", "energy_above_hull_meV_per_atom": 75, "band_gap_eV": 0.62, "band_gap_with_spin_orbit_eV": 0.55, "magnetic_order": "antiferromagnetic"}, "notes_on_the_results": {"notes": ["HSE06 with spin–orbit coupling isn't set up here for magnets. The change that the coupling makes in r²SCAN+rVV10 would leave a gap of 1.96 eV, but what it does to this partly filled shell there needn't hold in HSE06.", "The remaining notes are on the crystal's structure and ground state.", "A distortion to a lower symmetry strains the crystal by up to 0.6% and shifts atoms by up to 0.03 Å, which is averaged out in the structure that is given."]}, "run_times": {"this_property": ["HSE06 single point with band energies (20 atoms, 15 k-points, bands at 6 k-points, spin-polarised): 2.1 min on 16 vCPUs (Intel Xeon)."]}}